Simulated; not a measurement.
{"formula": "Cs4CrS4", "space_group": "P4_2/nmc", "property": "magnetic ordering temperature, exchange couplings and magnons", "method": {"name": "r²SCAN+rVV10 fit to collinear orders' energies, with a classical Monte Carlo", "program": "The DFT code and UppASD 6.0.2", "known_error": "On insulators in our tests, it came within a quarter of the measured ordering temperature for 8 of 17, and was mostly too high."}, "notes": ["These values belong to the calculated collinear order, which may well not be the real one, and another order would have others.", "The couplings are from the energies of collinear orders, with the relaxed crystal held. 7 runs were made, in cells of up to 36 atoms. The k-meshes have 8 to 16 points.", "The Curie–Weiss temperature is much rougher than an ordering temperature, and can have the wrong sign where couplings compete.", "With the same couplings, quantum spins S would have mean-field and Curie–Weiss temperatures (S + 1)/S times as large as these classical ones.", "For Cr, Mn, Fe and Ni, r²SCAN's couplings are about 1.2 to 2.2 times too strong (judging by Alaei et al., arXiv:2504.15764). Classical spins order too low, which partly hides that in the temperature.", "The remaining notes are on the crystal's structure and ground state.", "Without a U, the gap in r²SCAN+rVV10 of a compound with moments on an open d shell can be several times too narrow.", "r²SCAN+rVV10 can choose the wrong magnetic order, or give one to a crystal that really has none."], "caution": "Some of these results are doubtful; see the notes after them.", "values": {"neel_temperature_K": null}, "structure": {"origin_choice": 2, "cell": {"a": 9.44, "c": 7.169}, "sites": [["Cs", "8g", 0.25, 0.0335, 0.6062], ["Cr", "2a", 0.75, 0.25, 0.75], ["S", "8g", 0.25, 0.5566, 0.08]], "relaxed_in": "r²SCAN+rVV10", "starting_structure": "a calculated one from the Alexandria database"}, "ground_state": {"method": "r²SCAN+rVV10", "program": "dft", "energy_above_hull_meV_per_atom": 0, "magnetic_order": "antiferromagnetic", "kind_of_order_is_decided_in_this_method": false}, "notes_on_the_results": {"notes": ["The fit is too poor for any of the figures below to be given as a value. Such a misfit comes from couplings of more than two spins, from orbitals that are filled differently in different orders, or from longer couplings than could be fitted.", "They are fitted to E = −Σ J e·e over pairs of unit vectors, so a positive J favours parallel spins. There are 2 couplings, out to 7.6 Å, which take in those of longer bonds. The fit misses the energies by 0.03 meV per spin, where those energies span 0.37 meV per spin. The spins are Cr 2.0 μB, by the orders' net moments.", "The chief couplings in meV, each with the first atom's number of such neighbours and how their spins lie: Cr–Cr −0.12 (2 at 7.17 Å, parallel), −0.02 (8 at 7.58 Å, opposed).", "All of one atom's couplings add up to: Cr −0.08 meV. In such a sum each counts as positive where it favours this order. In the model, parallel spins lie 0.17 meV per spin above this order, with the structure held.", "Cooled in UppASD, the model ends in a spiral or canted state, 0.17 meV per spin below this order. In that state the Cr–Cr pairs at 7.17 Å that are parallel in this order have a mean cosine of −0.94, and the Cr–Cr pairs at 7.58 Å that are opposed in this order have a mean cosine of −0.17.", "In a classical Monte Carlo (UppASD) the cooled state orders at 0.25 K, against 1.0 K in mean field. That state isn't the collinear order that was calculated. The Curie–Weiss temperature is −1.6 K for these classical spins.", "The remaining notes are on the crystal's structure and ground state.", "The magnetic order is undecided, since the lowest states are too close to rank with confidence. The spins lie 7.2 Å or more apart and hardly couple, so they would be paramagnetic at all but the lowest temperatures.", "The gap depends on the order: in r²SCAN+rVV10 and on the same k-points, another state, with a net moment of 2.0 μB per formula unit, has a gap that is 0.12 eV narrower."]}, "run_times": {"this_property": ["r²SCAN+rVV10 single point, 2 runs (18 atoms, 16 k-points, spin-polarised): 29 to 34 s each on 4 vCPUs (Intel Xeon).", "r²SCAN+rVV10 single point, 5 runs (36 atoms, 8 k-points, spin-polarised): 8 to 19 s each on 16 vCPUs, summing to 61 s.", "UppASD, classical Heisenberg Monte Carlo temperature scan with the model's ground state (2 spins and 10 couplings per cell, supercells of some thousands of spins): 22 s on 16 vCPUs (Intel Xeon).", "Together these used 26 vCPU-minutes."]}}